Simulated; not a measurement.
{"formula": "Pd2Pt5In", "space_group": "Pbam", "property": "Bader charges", "method": {"name": "r²SCAN, with Bader's analysis of the density", "program": "our DFT code", "known_error": "In our tests on over 100 crystals, our DFT code's and VASP's mean charges of an element differed by 0.01 e in the median, and by about 0.3 e at most, in perchlorates, where our DFT code's match a calculation with all the electrons."}, "notes": ["Sites are numbered by element in the order of the structure's list, and are given only where an element's atoms differ by 0.05 e or more.", "A Bader charge is not an oxidation state: in a salt it's usually smaller, and in an alloy it also counts how the atoms share the space.", "Our own script averages the atoms' charges, and gives any maximum of the density on a bond between two like atoms of a non-metal or metalloid to those atoms.", "Electrons between the atoms, as in an electride, count as an atom's unless the density has a maximum there.", "The values leave out spin–orbit coupling."], "structure": {"cell": {"a": 5.596, "b": 11.242, "c": 3.974}, "sites": [["Pd", "4g", 0.2391, 0.3777, 0], ["Pt", "2b", 0, 0, 0.5], ["Pt", "4g", 0.234, 0.1296, 0], ["Pt", "4h", 0.0165, 0.7489, 0.5], ["In", "2d", 0, 0.5, 0.5]], "relaxed_in": "r²SCAN", "starting_structure": "a calculated one from the Alexandria database"}, "values": {"mean_charges_e": {"Pd": 0.02, "Pt": -0.22, "In": 1.07}, "charges_of_unlike_sites_e": {"Pt1": -0.27, "Pt2": -0.25, "Pt3": -0.18}, "mean_basin_volumes_Å3": {"Pd": 14.4, "Pt": 16.6, "In": 13.0}}, "ground_state": {"method": "r²SCAN", "program": "our DFT code", "energy_above_hull_meV_per_atom": 17, "magnetic_order": "none"}, "run_times": {"this_property": ["Our DFT code, r²SCAN single point with Bader charges (16 atoms, 378 k-points): 34 s on 16 vCPUs (Intel Xeon)."]}}